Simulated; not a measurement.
{"formula": "LuFeB4", "space_group": "Pbam", "property": "orbital make-up of the electronic states", "method": {"name": "r²SCAN, with Löwdin's projections of the states", "program": "our DFT code", "known_error": "In our tests on 61 crystals, our DFT code and VASP agreed within 0.05 eV on a centre and 1 point on a share nine times in ten, but another choice of orbitals often changes a share by 10 to 60% of itself, and typically moves a centre by 0.1 eV, or by 0.3 for an early metal's d and 0.7 for a metal's p."}, "notes": ["Our DFT code projects the states on free atoms' orbitals, made orthogonal by Löwdin's method, and our own script averages over energy, so counts and shares are approximate.", "A shell's centre is the mean energy of the middle 80% of its filled states, over all its element's atoms, and its marks are the means around their 10% and 90% points. Its count includes its share of the bonds, so a formally empty shell has one too.", "Energies are from the Fermi level, and states are counted down to −12 eV, or −17 for Lu 5d and B 2p. A shell may have gaps between its marks, so its centre is a mean and needn't be a level. Weight in a distant band can pull a mark far out, and the centre too.", "Densities of states are of both spins, and are converged to about 5%, except beside narrow peaks and in dips. Those at the Fermi level are averaged over about 0.1 eV, so beside a steep edge they take in its tail.", "The rest of the states lies in shells that aren't named, such as most elements' outer s, or in no orbital, as between the atoms. Most metals' empty p shells aren't projected on, so their neighbours' counts and shares take in part of that weight.", "The d shell of Lu is wide enough to take in part of the neighbours' states, so its weight in the filled states and at the Fermi level can be too high.", "r²SCAN puts Lu's filled 4f levels too high, so their centre is too shallow.", "These states are calculated without spin–orbit coupling, which would split Lu 4f.", "The remaining notes are on the crystal's structure and ground state.", "r²SCAN can give a metal moments that are too large, or that the real one lacks, and can choose the wrong order."], "caution": "The crystal's structure or ground state is in some doubt; see the notes after the results.", "values": {"filled_shells": {"Lu 5d": {"electrons_per_atom": 2.2, "centre_eV": -4.72, "lower_mark_eV": -10.5, "upper_mark_eV": -1.4}, "Lu 4f": {"electrons_per_atom": 14.0, "centre_eV": -4.44, "lower_mark_eV": -4.6, "upper_mark_eV": -4.3}, "Fe 3d": {"electrons_per_atom": 6.7, "centre_eV": -2.61, "lower_mark_eV": -5.4, "upper_mark_eV": -0.7}, "B 2p": {"electrons_per_atom": 2.5, "centre_eV": -4.92, "lower_mark_eV": -9.9, "upper_mark_eV": -1.9}}, "states_at_the_fermi_level_per_eV_per_atom": 0.19, "mean_states_per_eV_per_atom_in_ranges_from_the_fermi_level": {"−1.5 to 0 eV": 0.29, "−0.3 to 0 eV": 0.23, "0 to 0.3 eV": 0.21, "0 to 1.5 eV": 0.33}, "shares_at_the_fermi_level_percent": {"Fe 3d": 53, "B 2p": 30, "Lu 5d": 13, "Lu 4f": 1, "the rest": 3}, "states_at_the_fermi_level_per_eV_per_atom_of_its_element": {"Lu 5d": 0.15, "Lu 4f": 0.007, "Fe 3d": 0.6, "B 2p": 0.085}}, "structure": {"cell": {"a": 5.825, "b": 11.262, "c": 3.338}, "sites": [["Lu", "4g", 0.1274, 0.1498, 0], ["Fe", "4g", 0.1293, 0.4143, 0], ["B", "4h", 0.0227, 0.6924, 0.5], ["B", "4h", 0.1133, 0.5473, 0.5], ["B", "4h", 0.1373, 0.9682, 0.5], ["B", "4h", 0.2162, 0.8155, 0.5]], "relaxed_in": "r²SCAN", "starting_structure": "a calculated one from the Materials Project"}, "ground_state": {"method": "r²SCAN", "program": "our DFT code", "energy_above_hull_meV_per_atom": 0, "magnetic_order": "antiferromagnetic", "kind_of_order_is_decided_in_this_method": false}, "notes_on_the_results": {"notes": ["Within 1.5 eV of the Fermi level the density of states, per eV and atom and averaged over about 0.1 eV, is highest (0.47) at +0.45 eV. It stays above half of that from +0.23 to +1.48 eV. Within 1.5 eV of the Fermi level it is lowest (0.19) at −0.80 eV.", "The remaining notes are on the crystal's structure and ground state.", "The magnetic order is undecided, since the lowest states are too close to rank with confidence."]}, "run_times": {"this_property": ["Our DFT code, r²SCAN single point with density of states (24 atoms, 264 k-points, 1,320-point k-mesh for the density of states, spin-polarised): 2.9 min on 16 vCPUs (AMD EPYC)."]}}